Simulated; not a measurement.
{"formula": "Sc5TeSe4", "space_group": "Immm", "property": "plasma frequency and Fermi velocity", "method": {"name": "r²SCAN", "program": "The DFT code and BoltzTraP2 26.3.1", "known_error": "In our tests on 28 metals, its plasma frequencies missed the measured ones by 13% in the median and were mostly too high, most of all in the magnets Fe and FeSn, at 1.7 and 2.6 times the measured."}, "notes": ["BoltzTraP2 interpolated the bands from 420 irreducible k-points. The sums over the Fermi surface are at 300 K, without spin–orbit coupling. The plasma frequency is Drude's, unscreened. All electrons are taken to have one mean free path λ, which isn't calculated. Correlations that make electrons heavier are left out."], "values": {"plasma_frequency_eV": 4.76, "rms_fermi_velocity_1e5_m_per_s": 5.44, "resistivity_times_mean_free_path_1e-16_ohm_m2": 12.6, "lowest_plasma_frequency_eV": 4.35, "highest_plasma_frequency_eV": 5.33, "resistivity_times_mean_free_path_along_best_axis_1e-16_ohm_m2": 10.3, "resistivity_times_mean_free_path_along_worst_axis_1e-16_ohm_m2": 14.6}, "structure": {"cell": {"a": 3.916, "b": 5.567, "c": 19.623}, "sites": [["Sc", "2a", 0, 0, 0], ["Sc", "4i", 0, 0, 0.199], ["Sc", "4i", 0, 0, 0.3886], ["Te", "2d", 0.5, 0, 0.5], ["Se", "4j", 0.5, 0, 0.1003], ["Se", "4j", 0.5, 0, 0.2955]], "relaxed_in": "r²SCAN", "starting_structure": "a calculated one from the Alexandria database"}, "ground_state": {"method": "r²SCAN", "program": "dft", "energy_above_hull_meV_per_atom": 74, "magnetic_order": "none"}, "notes_on_the_results": {"notes": ["The plasma frequency is 5.33 eV along b, 4.55 along a and 4.35 along c, with a root mean square of 4.76. On their own k-mesh, these sums have 0.63 states per eV and atom at the Fermi level.", "The resistivity times λ is 10.3 × 10⁻¹⁶ Ω m² along b, 13.9 along a and 14.6 along c, with a harmonic mean of 12.6."]}, "run_times": {"this_property": ["r²SCAN single point with band energies, 5 runs (10 atoms, 240 k-points): from 9 s (bands at 65 k-points) to 20 s (bands at 320 k-points) on 16 vCPUs (AMD EPYC), summing to 81 s.", "BoltzTraP2, band interpolation and Boltzmann transport, 3 runs (10 atoms): from 7 s (8 bands, 65 irreducible k-points) to 8 s (9 bands, 420 irreducible k-points) on 4 vCPUs (AMD EPYC), summing to 22 s.", "Together these used 23 vCPU-minutes."]}}